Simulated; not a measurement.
{"formula": "Hf4MnIn3", "space_group": "P4/mmm", "property": "optical response and colour of a metal", "method": {"name": "r²SCAN", "program": "dft", "known_error": "In our tests on 21 metals, its reflectance near 633 nm missed the measured one by 4 percentage points in the median, but by 19 to 28 in copper, TiN and AuAl₂, and in an earlier test by 38 in VN."}, "notes": ["The spectrum is that of independent particles, without local fields or spin–orbit coupling. The free electrons' damping isn't calculated, but taken as 0.1 eV. The transitions between bands are smeared by 0.1 eV, and their lifetimes, which would smooth peaks and dips, are left out.", "A reflectance is a flat surface's at normal incidence, and the colour is that of its mirror reflection in daylight. They and ε are means over polarisations. The film is free-standing and has that mean ε, and the sunlight is AM1.5G. The sphere is far smaller than the wavelength, and a value for a range is a mean over photon energy.", "These are the figures of the magnetic order that is given, and can change much with that order. The plasma energy and colour can be far off if the moments are false.", "The lowest plasmon is taken as the first energy at which ε₁ rises through zero with an ε₂ under 2, or under 5 if that zero is sharp. The strongest peak of energy loss can lie far higher. Over 8 eV ε₁ often grazes zero, so the plasmon can be many eV wide, and another zero could have counted. Its energy hasn't been tested against measurement.", "The remaining notes are on the crystal's structure and ground state.", "r²SCAN can give a metal moments that are too large, or that the real one lacks, and can choose the wrong order."], "caution": "The crystal's structure or ground state is in some doubt; see the notes after the results.", "structure": {"cell": {"a": 3.086, "c": 17.331}, "sites": [["Hf", "2g", 0, 0, 0.1088], ["Hf", "2g", 0, 0, 0.3721], ["Mn", "1c", 0.5, 0.5, 0], ["In", "1d", 0.5, 0.5, 0.5], ["In", "2h", 0.5, 0.5, 0.2426]], "relaxed_in": "r²SCAN", "starting_structure": "a calculated one from the Alexandria database"}, "values": {"unscreened_plasma_energy_of_free_electrons_eV": 4.18, "least_unscreened_plasma_energy_over_polarisations_eV": 2.57, "polarisation_of_plasmon_and_onset": "across c", "lowest_plasmon_eV": 14.3, "interband_onset_eV": null, "reflectance_percent": {"450 nm": 47, "550 nm": 46, "633 nm": 48, "650 nm": 48}, "permittivity_at_633_nm": {"ε1": 2.9, "ε2": 17}, "interband_ε2": {"0.5 eV": 48, "0.75 eV": 38, "1 eV": 30, "1.25 eV": 27, "1.5 eV": 22, "2 eV": 16, "3 eV": 16, "5 eV": 11}, "colour_CIELAB": {"L*": 74, "a*": 1, "b*": 0, "C*": 1}, "sunlight_absorbed_by_an_opaque_piece_percent": 45, "daylight_through_a_10_nm_film_percent": 27, "width_of_hyperbolic_range_eV": 0.0, "absorption_of_a_small_sphere_in_water_um2_per_um3": {"400 to 700 nm": 14, "700 to 1350 nm": 6.0}, "mean_interband_ε2_from_800_to_2500_nm": 32}, "ground_state": {"method": "r²SCAN", "program": "dft", "energy_above_hull_meV_per_atom": 32, "magnetic_order": "ferromagnetic", "kind_of_order_is_decided_in_this_method": false}, "notes_on_the_results": {"notes": ["The free electrons' plasma energy is 4.18 eV (4.8 across c and 2.6 along c). The plasmon is given for light polarised across c, where the crystal conducts best. That polarisation's ε₁ first rises through zero at 1.69 eV, but with an ε₂ of 18 that is too damped to count as a plasmon. The lowest zero that is sharp, or has little loss, is the plasmon at 14.30 eV.", "For light polarised across c, the ε₂ of the transitions between bands is already over 1 at 0.3 eV, the lowest energy that is looked at, so no onset is given. A clear window, in which it stays under 1 just above the plasmon, is looked for only where the plasmon lies under 5 eV.", "The absorption of a small sphere of it in water has no strong, clear peak between 0.5 and 5 eV, but rises to 47 μm² per μm³ by 5 eV. The sphere's plasmon needs ε₁ near −3.5 and a small ε₂.", "From 3.60 eV to 4.80 eV, ε₁ is negative for one polarisation and positive for another, and that is the widest of several such stretches. But to count as hyperbolic it has to be larger in size than ε₂ in both, and no such range is 0.05 eV wide. Within that stretch it comes nearest at 4.47 eV, where ε is −1.1 + 14i across c and 0.90 + 11i along c.", "The remaining notes are on the crystal's structure and ground state.", "The magnetic order is undecided, since the lowest states are too close to rank with confidence."]}, "run_times": {"this_property": ["r²SCAN single point with independent-particle optics (8 atoms, 484 k-points, 242-point k-mesh for the optics, 155 bands, k·p interpolation between the k-points, spin-polarised): 2.7 min on 4 vCPUs (AMD EPYC)."]}}